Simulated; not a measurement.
{"series": "Selective deposition: each precursor, with no inhibitor, on two surfaces. The first is bare Mo(110), and the second is dried amorphous SiO₂, with strained, exposed Si and 1.4 free OH per nm²", "what_changes": "the precursor", "about": "These values are gathered from the members' own records, and the series may have further members that aren't given here. A pair of members is compared in the methods that have both. The methods disagree on it if two put it in opposite orders, each by more than any stated margin, and it's otherwise too close to tell if one is within that margin. Signs are counted likewise. A percentage is null where the mean size is within the margin. Agreement between methods doesn't show that they're right.", "quantities": [{"quantity": "log₁₀ of the precursor's uptake on the first surface over that on the second, at 250 °C", "methods_and_checks": ["Plane-wave PAW DFT, on periodic slabs. Learned potentials quenched any glass and proposed the poses and paths, and r²SCAN+rVV10 refined the lowest, so it gives the structures, bond lengths and charges. The other functionals' energies are single points on those structures, with hybrids only where the slab has a gap. A lower pose or path may exist, and only a few sorts of first reaction were searched. Rates are by transition-state theory, with the precursor at 10 Pa, and some vibrations only estimated. They can't exceed the collisions, so methods that reach that limit agree whatever their barriers. The precursor's uptake is how often an empty site gains it for at least a second. Where the bound molecule stays that long, every collision is assumed to count, less any that a calculated saddle before that state turns back. Otherwise it's the collisions times the chance of its likeliest reaction that leaves its central atom there. It has a range where a product can fall back or carry that atom off, or where the whole molecule, if it ignored its neighbours, would fill most sites but leaves within a second, as the further step that uses that state up takes a second or no time. Where r²SCAN+rVV10 has a by-product leave within that second, its calculated exit is the further step, and gives no range. A method that gives a member such a range has no value for it, so the tallies leave it out, and can overstate the agreement. An H that splits off on a metal is assumed not to return. rev-vdW-DF2 and optB88-vdW are close kin, so their agreement shows little. A star marks what is bound to the surface, and ·H a molecule or ligand that has taken up a hydrogen. This method's transition states missed our check against measurements: r²SCAN+rVV10 put 18 of 19, mostly of small molecules on silicon and metals, lower against the gas than experiments do, and was off by 0.38 eV on average (76% of their mean size, or 3.7 decades in a rate at 250 °C), and rev-vdW-DF2 by 0.30 eV (59%). A second check judged r²SCAN+rVV10's mean errors by pass marks that we fixed beforehand. Its measurements are mostly of small molecules, and its desorptions mostly of weakly bound ones, near 200 K. The 55 free-energy barriers to desorption from metals were 22% off, mostly too high, which passes, but is no better than guessing one value for all (rev-vdW-DF2 was 30% off, mostly too low, and misses). Without Au and Ag r²SCAN+rVV10's error is 32%, which would miss. The 31 on bare oxides and graphite were 18% off, which passes (rev-vdW-DF2 was 29% off, and misses). The 20 prefactors of desorption were 1.5 decades off, mostly too high, which only just passes, but is no better than guessing one value for all. The 16 free-energy barriers to a first reaction on metals were 26% off, mostly too low, which misses (rev-vdW-DF2 was 26% off, mostly too low, and misses). The 14 free-energy barriers to a layer's decomposition on metals were 51% off, mostly too high, which misses, and is no better than guessing one value for all (rev-vdW-DF2 was 50% off, and misses). The worst was four times too high, in a perfect layer that left its fragments no free site, and 3 more layers gave no value. The 10 chances that a precursor reacts at a collision were 4.2 decades off, too high in 8, which misses, and is no better than guessing one value for all (rev-vdW-DF2 was 4.0 decades off, too high in 8, and misses). About half of those references are our estimates from the dose that saturates a face, whereas the calculation is for its best site. The 12 chances that H₂ or CH₄ reacts at a collision with a metal were 1.6 decades off, too high in 12, which passes (rev-vdW-DF2 was 1.0 decades off, too high in 10, and passes). The 43 full layers' densities were 27% off, which misses. On metals the outcome was right for 42 of 43 molecules that react on heating, and 18 of 27 that leave whole, which misses. Another 5 of its slowest cases hadn't ended. No rate was checked for a precursor of Mo, Ru or Hf, on a native oxide, or for any precursor on a layer. Such calculations failed our test of whether they predict a measured selectivity. A kinetic rule, which we fixed beforehand, turned their energies into a call of growth on one surface, on the other, or with no selectivity. It was right for 22 of 50 published cases (44%), where always saying “no selectivity” is right for 25. Of the 25 selective cases it got 6 and had 3 backwards, and it called 9 of the other 25 selective. Where all the functionals agreed it was right for 19 of 38. On 24 further cases it got 11, as does that same guess. This tests the slabs, the energies and that rule together, and says nothing of any one energy's accuracy. The simpler comparisons of rates that are given here weren't tested themselves, and neither they nor the methods' agreement should be read as a forecast of whether or where a film grows. Each surface is one small, ideal patch, which is taken to stay as it is. A rate is that of the most reactive site that was found, however scarce, so a face with few such sites can seem as reactive as one with many. Steps, grain boundaries, dirt, later reactions, the precursor's decomposition in the gas and the growth of nuclei are left out, so a ratio of first steps' rates isn't a film's selectivity."], "members": [{"member": "Mo(CO)₆ [hexacarbonylmolybdenum]", "note": "By r²SCAN+rVV10, on Mo(110) the precursor binds by 5.4 eV and stays, and is assumed to be taken up at every collision, which is an upper limit, as any barrier on its way in is left out. On Mo(110) its bound state already has a bond far longer than in the gas, and so is partly reacted. On dried SiO₂ the precursor is taken up by reacting (Mo(CO)₆ → Mo(CO)₅* + CO), at about 10^-7 s⁻¹. Its calculated uptake is at least tenfold faster on Mo(110) by all 3 methods. Its binding on Mo(110) has these doubts. The bound molecule has a bond far longer than in the gas (Mo–C, by 22%), so it's only loosely called whole.", "r²SCAN+rVV10": 11.0, "rev-vdW-DF2": 12.3, "optB88-vdW": 8.7}, {"member": "MoCl₅ [molybdenum pentachloride]", "note": "By r²SCAN+rVV10, on Mo(110) the precursor binds by 6.8 eV and stays, and is assumed to be taken up at every collision, which is an upper limit, as any barrier on its way in is left out. On dried SiO₂ the precursor is taken up by reacting (MoCl₅ → MoCl₄* + Cl*, opening one of the face's Si–O bonds), at about 10^4 s⁻¹. On dried SiO₂ DFT didn't search for a barrier on the way to that path's start, so the rate may be too high. Its calculated uptake is within tenfold on the two by all 3 methods. It's over 1 s⁻¹ on both by all 3 methods. Its binding on Mo(110) has these doubts. The search for poses also met a reacted state (MoCl₅ → MoCl₃* + Cl* + Cl*) at about -7.7 eV in r²SCAN+rVV10, below the bound molecule and every product on the surface that is given. No path to it is given, so the molecule may be held more firmly than these values and rates suggest.", "r²SCAN+rVV10": 0.0, "rev-vdW-DF2": 0.0, "optB88-vdW": 0.0}, {"member": "MoOCl₄ [tetrachlorooxomolybdenum]", "note": "By r²SCAN+rVV10, on Mo(110) the precursor is taken up by reacting (MoOCl₄ → MoOCl₃* + Cl*), at about 10^4 s⁻¹. On Mo(110) DFT didn't search for a barrier on the way to that path's start, so the rate may be too high. On dried SiO₂ the precursor is taken up by reacting (MoOCl₄ → MoOCl₃* + Cl*), at about 10^4 s⁻¹. On dried SiO₂ DFT didn't search for a barrier on the way to that path's start, so the rate may be too high. Its calculated uptake is within tenfold on the two by all 3 methods. It's over 1 s⁻¹ on both by all 3 methods. Its binding on Mo(110) has these doubts. No bound state of the whole molecule was found. The search for poses also met a reacted state (MoOCl₄ → MoOCl* + Cl* + Cl* + Cl*) at about -8.4 eV in r²SCAN+rVV10, below the bound molecule and every product on the surface that is given. No path to it is given, so the molecule may be held more firmly than these values and rates suggest. Its reaction on Mo(110) has these doubts. Its binding on dried SiO₂ has these doubts. D3's coefficients for Mo switch near these structures, by a step of about 0.08 eV for each such atom, so HSE06-D3(BJ)'s values are less sure. Its reaction on dried SiO₂ has these doubts. Its path starts from a shallow minimum 0.24 eV above the bound molecule in r²SCAN+rVV10, so a molecule that has settled needs at least that much.", "r²SCAN+rVV10": 0.0, "rev-vdW-DF2": 0.0, "optB88-vdW": 0.0}]}, {"quantity": "the precursor's binding energy on the first clean surface less that on the second, in eV, which is negative where the first binds it more strongly"}]}